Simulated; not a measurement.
{"formula": "FeSe", "space_group": "Cmme", "property": "the elastic constants, and the bulk, shear and Young's moduli, in a hybrid", "method": {"name": "small strains in a hybrid, starting from the crystal as relaxed in HSEsol", "program": "dft", "run_in": "HSEsol", "as_run": ["The DFT code strained the relaxed crystal in HSEsol. Its stresses aren't corrected for its coarse k-mesh, since we make no such correction for a magnetic insulator."], "by_quantity": ["bulk modulus: HSEsol, Hill's mean", "elastic constant C₁₁, elastic constant C₁₂, elastic constant C₁₃, elastic constant C₃₃, elastic constant C₄₄, elastic constant C₆₆: HSEsol; in the listed cell's axes, as a mean over any domains of the calculated Cmme structure"], "in_general": "The crystal is strained slightly along each independent direction, in the hybrid that relaxed it and its own magnetic order. Each cell's atoms are relaxed on a coarse k-mesh, and r²SCAN's change of stress on a fine one corrects for that, except in a magnetic or correlated insulator, or where a strain nearly closes r²SCAN's gap. The moduli are Hill's means at 0 K. The DFT code relaxes the crystal and each strained cell's atoms, and gives the stresses. Our own scripts combine them and fit the constants."}, "notes": ["The DFT code strained the relaxed crystal in HSEsol. Its stresses aren't corrected for its coarse k-mesh, since we make no such correction for a magnetic insulator."], "caution": "Some of these results are doubtful; see the notes after them.", "values": {"bulk_modulus_in_GPa": 19, "shear_modulus_in_GPa": 13, "Young's_modulus_in_GPa": 32}, "structure": {"cell": {"a": 5.357, "b": 5.735, "c": 5.716}, "sites": [["Fe", "4a", 0.25, 0, 0], ["Se", "4g", 0, 0.25, 0.2527]], "relaxed_in": "HSEsol", "starting_structure": "a measured one from the Crystallography Open Database"}, "notes_on_the_results": {"notes": ["Elastic constants in GPa (atoms relaxed under strains of about 1%, x along a and y in the plane of a and b): C₁₁ = 94.8, C₁₂ = 10.5, C₁₃ = 6.3, C₂₂ = 85.4, C₂₃ = 6.2, C₃₃ = 12.9, C₄₄ = 5.7, C₅₅ = 6.4, C₆₆ = 17.9.", "A polycrystal, by Hill's mean: bulk modulus 19.3 GPa, shear modulus 13.2 GPa, Young's modulus 32.3 GPa, Poisson's ratio 0.22. The crystal is so anisotropic that the mean is only a rough guide, since Reuss's and Voigt's bounds put the bulk modulus between 12.0 and 26.6 GPa and the shear modulus between 9.2 and 17.3 GPa."]}, "run_times": {"this_calculation": ["HSEsol relaxation in a fixed cell for the elastic constants, 7 runs (8 atoms, 48 k-points, spin-polarised): from 67 s (1 step) to 12 min (7 steps) on 16 vCPUs (AMD EPYC), summing to 52 min."]}}